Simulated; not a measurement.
{"formula": "CaPdAuGa2", "space_group": "I-4m2", "property": "plasma frequency and Fermi velocity", "method": {"name": "r²SCAN", "program": "The DFT code and BoltzTraP2 26.3.1", "known_error": "In our tests on 28 metals, its plasma frequencies missed the measured ones by 13% in the median and were mostly too high, most of all in the magnets Fe and FeSn, at 1.7 and 2.6 times the measured."}, "notes": ["BoltzTraP2 interpolated the bands from 525 irreducible k-points. The sums over the Fermi surface are at 300 K, without spin–orbit coupling. The plasma frequency is Drude's, unscreened. All electrons are taken to have one mean free path λ, which isn't calculated. Correlations that make electrons heavier are left out."], "values": {"plasma_frequency_eV": 5.9, "rms_fermi_velocity_1e5_m_per_s": 8.05, "resistivity_times_mean_free_path_1e-16_ohm_m2": 11.7, "lowest_plasma_frequency_eV": 5.71, "highest_plasma_frequency_eV": 5.99, "resistivity_times_mean_free_path_along_best_axis_1e-16_ohm_m2": 11.0, "resistivity_times_mean_free_path_along_worst_axis_1e-16_ohm_m2": 13.6}, "structure": {"cell": {"a": 4.426, "c": 10.028}, "sites": [["Ca", "2a", 0, 0, 0], ["Pd", "2c", 0, 0.5, 0.25], ["Au", "2d", 0, 0.5, 0.75], ["Ga", "4e", 0, 0, 0.3745]], "relaxed_in": "r²SCAN", "starting_structure": "a calculated one from the Alexandria database"}, "ground_state": {"method": "r²SCAN", "program": "dft", "energy_above_hull_meV_per_atom": 68, "magnetic_order": "none"}, "notes_on_the_results": {"notes": ["The plasma frequency is 5.99 eV in the ab plane and 5.71 along c, with a root mean square of 5.90. On their own k-mesh, these sums have 0.40 states per eV and atom at the Fermi level.", "The resistivity times λ is 11.0 × 10⁻¹⁶ Ω m² in the ab plane and 13.6 along c, with a harmonic mean of 11.7."]}, "run_times": {"this_property": ["r²SCAN single point with band energies, 4 runs (5 atoms, 512 k-points): from 25 s (bands at 89 k-points) to 34 s (bands at 320 k-points) on 4 vCPUs (Intel Xeon), summing to 1.9 min.", "r²SCAN single point with band energies (5 atoms, 512 k-points, bands at 525 k-points): 36 s on 16 vCPUs (Intel Xeon).", "BoltzTraP2, band interpolation and Boltzmann transport, 3 runs (5 atoms, 4 bands): from 10 s (180 irreducible k-points) to 12 s (525 irreducible k-points) on 4 vCPUs (Intel Xeon), summing to 33 s.", "Together these used 20 vCPU-minutes."]}}